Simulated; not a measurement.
{"formula": "BaSr3Pb2", "space_group": "Pmc2_1", "property": "band gap", "method": {"name": "HSE06, without phonons or spin–orbit coupling, but for the values that name the coupling", "program": "dft", "known_error": "In our tests on 27 semiconductors to which it gave under 1 eV, HSE06 missed the measured gap by 0.2 eV on average."}, "notes": ["The change that spin–orbit coupling makes to the gap is from HSE06 made self-consistent with it.", "The gap with the coupling is the one to compare with measurement.", "In our tests on 16 gaps under 4 eV, HSE06 with the coupling was 0.2 eV narrower than measured on average, and it can be 1 eV narrower in an ionic crystal.", "The remaining notes are on the crystal's structure and ground state.", "The ground state's two gaps alone don't show whether spin–orbit coupling has inverted the bands."], "caution": "Some of these results are doubtful; see the notes after them.", "values": {"band_gap_eV": 0.39, "gap_type": "direct", "valence_top_at": "Γ", "conduction_bottom_at": "Γ", "least_direct_gap_eV": 0.39, "band_gap_with_spin_orbit_eV": 0.18, "least_direct_gap_with_spin_orbit_eV": 0.18}, "structure": {"cell": {"a": 5.479, "b": 10.187, "c": 8.781}, "sites": [["Ba", "2a", 0, 0.0697, 0], ["Sr", "2a", 0, 0.3286, 0.3693], ["Sr", "2b", 0.5, 0.1781, 0.6703], ["Sr", "2b", 0.5, 0.4283, 0.0426], ["Pb", "2a", 0, 0.357, 0.7609], ["Pb", "2b", 0.5, 0.1474, 0.277]], "relaxed_in": "r²SCAN", "starting_structure": "a calculated one from the Alexandria database"}, "ground_state": {"method": "r²SCAN", "program": "dft", "energy_above_hull_meV_per_atom": 3, "band_gap_eV": 0.39, "band_gap_with_spin_orbit_eV": 0.22, "magnetic_order": "none"}, "notes_on_the_results": {"notes": ["In so narrow a gap the coupling may have inverted the bands, which this calculation doesn't check."]}, "run_times": {"this_property": ["HSE06 single point with band energies (12 atoms, 45 k-points, bands at 9 k-points): 56 s on 32 vCPUs (Intel Xeon).", "HSE06 single point with band energies, 2 runs (12 atoms, bands at 6 k-points): 15 s (8 k-points) and 22 s (24 k-points) on 16 vCPUs (AMD EPYC).", "HSE06+SOC single point (12 atoms, 24 k-points): 1.9 min on 16 vCPUs (AMD EPYC).", "HSE06+SOC single point with band energies, 2 runs (12 atoms, 24 k-points, bands at 5 k-points): 4.1 to 4.3 min each on 32 vCPUs (Intel Xeon).", "Together these used 5.6 vCPU-hours."]}}